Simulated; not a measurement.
{"formula": "C9H11N3O2S", "space_group": "P-1", "property": "band gap", "method": {"name": "HSE06, without phonons or spin–orbit coupling, but for the values that name the coupling", "program": "dft", "known_error": ""}, "notes": ["Coordinates of k are in the reciprocal axes of the conventional cell."], "values": {"band_gap_eV": 2.8, "gap_type": "indirect", "valence_top_at": "zone-boundary point k = (0.5, 0, 0)", "conduction_bottom_at": "zone-boundary point k = (0, 0.5, 0.5)", "least_direct_gap_eV": 2.93, "least_direct_gap_at": "zone-boundary point k = (0, 0.5, 0.5)", "band_gap_with_spin_orbit_eV": 2.8}, "structure": {"cell": {"a": 5.933, "b": 8.365, "c": 10.289, "alpha": 79.1, "beta": 73.94, "gamma": 81.18}, "sites": [["C", "2i", 0.0409, 0.44, 0.2255], ["C", "2i", 0.0522, 0.3584, 0.3545], ["C", "2i", 0.2076, 0.0572, 0.1618], ["C", "2i", 0.202, 0.5501, 0.1529], ["C", "2i", 0.2283, 0.3834, 0.4127], ["C", "2i", 0.3451, 0.9607, 0.3691], ["C", "2i", 0.3816, 0.5756, 0.21], ["C", "2i", 0.3922, 0.4905, 0.34], ["C", "2i", 0.4416, 0.3162, 0.8599], ["H", "2i", 0.076, 0.7265, 0.5904], ["H", "2i", 0.0915, 0.5823, 0.8214], ["H", "2i", 0.1215, 0.1535, 0.9828], ["H", "2i", 0.1215, 0.2398, 0.5856], ["H", "2i", 0.1906, 0.0156, 0.4382], ["H", "2i", 0.3125, 0.6992, 0.992], ["H", "2i", 0.3289, 0.8307, 0.3766], ["H", "2i", 0.308, 0.3073, 0.8074], ["H", "2i", 0.5023, 0.9721, 0.3996], ["H", "2i", 0.4691, 0.4899, 0.6165], ["H", "2i", 0.5246, 0.0924, 0.182], ["O", "2i", 0.1815, 0.6307, 0.0287], ["O", "2i", 0.2506, 0.3057, 0.5379], ["N", "2i", 0.2499, 0.1421, 0.0336], ["N", "2i", 0.3713, 0.0437, 0.23], ["N", "2i", 0.4341, 0.2335, 0.9806], ["S", "2i", 0.0515, 0.0253, 0.7732]], "relaxed_in": "r²SCAN+rVV10", "starting_structure": "a measured one from the Crystallography Open Database"}, "ground_state": {"method": "r²SCAN+rVV10", "program": "dft", "energy_above_hull_meV_per_atom": 226, "band_gap_eV": 2.07, "magnetic_order": "none"}, "notes_on_the_results": {"notes": ["Spin–orbit coupling doesn't change the gap in r²SCAN on this structure, and so is taken not to change HSE06's."]}, "run_times": {"this_property": ["HSE06 single point with band energies (52 atoms, 24 k-points, bands at 4 k-points): 45 s on 32 vCPUs (Intel Xeon).", "r²SCAN single point, 2 runs (52 atoms): 5 s (24 k-points) and 22 s (84 k-points) on 16 vCPUs.", "r²SCAN single point with band energies, 3 runs (52 atoms, 24 k-points): from 12 s (bands at 15 k-points) to 27 s (bands at 86 k-points) on 16 vCPUs (Intel Xeon), summing to 54 s.", "r²SCAN+SOC single point with band energies (52 atoms, 24 k-points, with a search for the band edges over many further k-points): 34 s on 16 vCPUs (Intel Xeon).", "Together these used 55 vCPU-minutes.", "Of these, the runs added for a study of the band edges with spin–orbit coupling (methods run: r²SCAN, r²SCAN+SOC) used 31 vCPU-minutes.", "A calculation may also rest on runs that weren't added for it."]}}